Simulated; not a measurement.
{"formula": "CrRu5Al4", "space_group": "P4/mmm", "property": "relaxed structure and formation energy", "method": {"name": "r²SCAN", "program": "dft", "known_error": "On magnetic metals in our tests, it missed measured formation enthalpies by 0.08 eV per atom and volumes by 2% on average. Its competing phases and elements may have used any of our builds. Put on one zero, their energies agreed within 0.13 meV per atom in nine of ten, but about one magnetic run in fifty ended in another state."}, "notes": ["A learned potential took the relaxation's first steps, and DFT finished it. No distortion of lower symmetry was looked for, except any that an order of spins or orbitals brings, so the crystal may be unstable against one.", "The hull is built from a list of measured and predicted phases of these elements, in the same method. Most of those were relaxed by a learned potential and then loosely by DFT, which in a few left the potential's cell as it was.", "In our tests the cohesive energies of 22 transition metals missed by 0.4 eV per atom on average, and a compound carries its elements' errors in proportion.", "The states at the Fermi level are averaged over about 0.1 eV.", "A label such as Ru1 counts that element's sites, in the structure's order.", "The formation energy is relative to antiferromagnetic bcc Cr, hcp Ru and fcc Al.", "Our list of phases has no other structure of this formula, so none was compared.", "r²SCAN puts the magnetic metals Cr, Fe and Co too low in energy beside many of their compounds, so one that has been made can seem unstable, most of all where that element is among its competing phases. In our tests, the formation energies of CoSb, Co₂P, Zr₂Co, HfCo₂, FeGe, FeSi and Cr₃Si lay about 0.1 to 0.2 eV per atom above measured ones, but those of Pt's alloys with Cr or Fe (CrPt₃, FePt, FePt₃ and Fe₃Pt) lay about as far below.", "r²SCAN can give a metal moments that are too large, or that the real one lacks, and can choose the wrong order."], "values": {"formation_energy_eV_per_atom": -0.574, "energy_above_hull_meV_per_atom": 9, "cohesive_energy_eV_per_atom": 5.51, "band_gap_eV": 0.0, "states_at_fermi_level_per_eV_per_atom": 0.62, "unenhanced_sommerfeld_coefficient_mJ_per_K2_per_mol_of_atoms": 1.47, "density_g_per_cm3": 8.37, "volume_Å3_per_atom": 13.2, "magnetic_order": "antiferromagnetic", "kind_of_order_is_decided_in_this_method": true, "net_moment_μB_per_formula_unit": 0.0, "dimensions_of_bonding": 3, "is_polar": false, "nearest_neighbours_Å": {"Ru–Al": 2.55, "Cr–Ru": 2.57}, "neighbours": {"Cr": "8 Ru at 2.57 Å, 4 Cr at 2.97 Å and 2 Al at 3.02 Å", "Ru1": "8 Al at 2.57 Å and 6 Ru (4 at 2.97 and 2 at 3.01 Å)", "Ru2": "4 Cr at 2.57 Å, 4 Al at 2.61 Å and 6 Ru (1 at 2.95, 4 at 2.97 and 1 at 3.00 Å)", "Ru3": "8 Al (4 at 2.55 and 4 at 2.59 Å) and 6 Ru (4 at 2.97, 1 at 3.00 and 1 at 3.01 Å)", "Al1": "8 Ru (4 at 2.55 and 4 at 2.61 Å), 5 Al at 2.97 Å and 1 Cr at 3.02 Å", "Al2": "8 Ru (4 at 2.57 and 4 at 2.59 Å) and 6 Al (5 at 2.97 and 1 at 2.98 Å)"}, "lowest_mixture_of_other_formulas": [{"formula": "CrRu3Al2", "space_group": "Cmmm", "share_of_atoms": 0.6, "formation_energy_eV_per_atom": -0.496, "structure_is_by_analogy": true}, {"formula": "RuAl", "space_group": "Pm-3m", "share_of_atoms": 0.4, "formation_energy_eV_per_atom": -0.712, "structure_is_from": "the Materials Project"}], "energy_above_that_mixture_meV_per_atom": 9}, "structure": {"cell": {"a": 2.97, "c": 14.965}, "sites": [["Cr", "1a", 0, 0, 0], ["Ru", "1d", 0.5, 0.5, 0.5], ["Ru", "2h", 0.5, 0.5, 0.0985], ["Ru", "2h", 0.5, 0.5, 0.299], ["Al", "2g", 0, 0, 0.202], ["Al", "2g", 0, 0, 0.4005]], "relaxed_in": "r²SCAN", "before_relaxation": {"source": "a calculated one from the Alexandria database", "space_group": "P4/mmm", "cell": {"a": 2.991, "c": 15.061}, "sites": [["Cr", "1a", 0, 0, 0], ["Ru", "1d", 0.5, 0.5, 0.5], ["Ru", "2h", 0.5, 0.5, 0.0975], ["Ru", "2h", 0.5, 0.5, 0.2986], ["Al", "2g", 0, 0, 0.2016], ["Al", "2g", 0, 0, 0.3994]]}}, "run_times": {"relaxation_and_ground_state": ["The learned potential PET-OMat, first guess at the structure, which DFT may not use (10 atoms): 9 s on 4 vCPUs (AMD EPYC).", "r²SCAN single point, 8 runs (10 atoms): from 10 s (64 k-points, spin-polarised) to 33 s (676 k-points, spin-polarised) on 4 vCPUs (AMD EPYC), summing to 2.7 min.", "r²SCAN single point, 12 runs (spin-polarised): from 8 s (20 atoms, 162 k-points, light settings) to 84 s (40 atoms, 128 k-points, light settings) on 16 vCPUs (AMD EPYC), summing to 5.3 min.", "r²SCAN relaxation, 2 runs (10 atoms, spin-polarised): 7 s (324 k-points, 5 steps) and 15 s (676 k-points, 4 steps) on 16 vCPUs (AMD EPYC).", "r²SCAN single point, 3 runs (10 atoms, spin-polarised, light settings): from 49 s (324 k-points) to 1.8 min (400 k-points) on 4 vCPUs (AMD EPYC), summing to 3.5 min.", "r²SCAN single point with band energies (20 atoms, 338 k-points, bands at 126 k-points, spin-polarised): 36 s on 16 vCPUs (AMD EPYC).", "Together these used 2.1 vCPU-hours."]}}